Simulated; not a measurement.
{"formula": "Y2Ga2Sn", "space_group": "P4/mbm", "property": "relaxed structure and formation energy", "method": {"name": "r²SCAN", "program": "dft", "known_error": "On alloys and other crystals with few anions or none in our tests, it missed measured formation enthalpies by 0.05 eV per atom and volumes by 1.5% on average. Its competing phases and elements may have used any of our builds. Put on one zero, their energies agreed within 0.13 meV per atom in nine of ten, but about one magnetic run in fifty ended in another state."}, "notes": ["A learned potential took the relaxation's first steps, and DFT finished it. No distortion of lower symmetry was looked for, except any that an order of spins or orbitals brings, so the crystal may be unstable against one.", "The values with spin–orbit coupling rest on a further run, with no atom moved. All the others leave it out.", "The hull is built from a list of measured and predicted phases of these elements, in the same method. Most of those were relaxed by a learned potential and then loosely by DFT, which in a few left the potential's cell as it was.", "In our tests the cohesive energies of 22 transition metals missed by 0.4 eV per atom on average, and a compound carries its elements' errors in proportion.", "The states at the Fermi level are averaged over about 0.1 eV.", "The formation energy is relative to hcp Y (ferromagnetic in r²SCAN, unlike the real metal; the moments lower that metal by about 40 meV per Y atom), α-Ga and grey Sn.", "Our list of phases has no other structure of this formula, so none was compared.", "r²SCAN puts grey tin, the reference for Sn, about 0.1 eV per atom too far below white tin, the metal (against the real difference in Mehl et al., arXiv:2010.07168). So a metal's formation energy can be about 0.1 eV too high for each Sn atom, as our fit to measured intermetallics also finds, with a wide scatter. That changes its energy above the hull only where elemental Sn is a competing phase."], "structure": {"cell": {"a": 7.208, "c": 4.395}, "sites": [["Y", "4g", 0.1739, 0.6739, 0], ["Ga", "4h", 0.3777, 0.8777, 0.5], ["Sn", "2b", 0, 0, 0.5]], "relaxed_in": "r²SCAN", "before_relaxation": {"source": "a calculated one from the Open Quantum Materials Database", "space_group": "P4/mbm", "cell": {"a": 7.251, "c": 4.405}, "sites": [["Y", "4g", 0.1735, 0.6735, 0], ["Ga", "4h", 0.3769, 0.8769, 0.5], ["Sn", "2b", 0, 0, 0.5]]}}, "values": {"formation_energy_eV_per_atom": -0.755, "energy_above_hull_meV_per_atom": 50, "cohesive_energy_eV_per_atom": 4.19, "band_gap_eV": 0.0, "states_at_fermi_level_per_eV_per_atom": 0.32, "unenhanced_sommerfeld_coefficient_mJ_per_K2_per_mol_of_atoms": 0.76, "density_g_per_cm3": 6.34, "volume_Å3_per_atom": 22.84, "magnetic_order": "none", "formation_energy_with_spin_orbit_eV_per_atom": -0.755, "band_gap_with_spin_orbit_eV": 0.0, "states_at_fermi_level_with_spin_orbit_per_eV_per_atom": 0.32, "dimensions_of_bonding": 3, "is_polar": false, "nearest_neighbours_Å": {"Ga–Ga": 2.49, "Ga–Sn": 2.86, "Y–Ga": 3.02}, "neighbours": {"Y": "6 Ga (2 at 3.02 and 4 at 3.09 Å), 4 Sn at 3.45 Å and 5 Y (1 at 3.54 and 4 at 3.77 Å)", "Ga": "1 Ga at 2.49 Å, 2 Sn at 2.86 Å and 6 Y (2 at 3.02 and 4 at 3.09 Å)", "Sn": "4 Ga at 2.86 Å and 8 Y at 3.45 Å [cuboctahedron]"}, "lowest_mixture_of_other_formulas": [{"formula": "YGa2", "space_group": "P6/mmm", "share_of_atoms": 0.6, "formation_energy_eV_per_atom": -0.773, "structure_is_from": "the Materials Project"}, {"formula": "YSn", "space_group": "Cmcm", "share_of_atoms": 0.4, "formation_energy_eV_per_atom": -0.853, "structure_is_by_analogy": true}], "energy_above_that_mixture_meV_per_atom": 50}, "notes_on_the_results": {"notes": ["The relaxed crystal is itself among the listed phases, one from OQMD.", "No lower state came from starting with parallel spins."]}, "run_times": {"relaxation_and_ground_state": ["The learned potential PET-MAD, first guess at the structure, which DFT may not use (10 atoms): 11 s on 4 vCPUs (AMD EPYC).", "r²SCAN single point, 5 runs (10 atoms): from 9 s (144 k-points, light settings) to 19 s (144 k-points, spin-polarised, light settings) on 4 vCPUs (AMD EPYC), summing to 74 s.", "r²SCAN relaxation (10 atoms, 160 k-points, 4 steps): 17 s on 4 vCPUs (AMD EPYC).", "r²SCAN relaxation (10 atoms, 384 k-points, 3 steps): 11 s on 16 vCPUs (AMD EPYC).", "r²SCAN single point with band energies (10 atoms, 192 k-points, bands at 118 k-points): 8 s on 16 vCPUs (AMD EPYC).", "r²SCAN single point with density of states (10 atoms, 108 k-points, 864-point k-mesh for the density of states): 24 s on 4 vCPUs (AMD EPYC).", "r²SCAN+SOC single point with density of states (10 atoms, 108 k-points, 864-point k-mesh for the density of states): 21 s on 16 vCPUs (AMD EPYC).", "Together these used 19 vCPU-minutes."]}}